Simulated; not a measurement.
{"material": "amorphous Si₅₂N₂₈C₂₀ at 2.580 g/cm³", "family": "covalent amorphous films", "design": {"base": "Si", "second": "N", "second_percent": 28, "third": "C", "third_percent": 20, "fourth": null, "fourth_percent": 0, "packing": 94}, "nominal_atomic_percent": {"C": 20.0, "N": 28.0, "Si": 52.0}, "method": "One cell of this glass, which learned potentials quenched from the melt and DFT then relaxed. One cell's values scatter about the glass's. Springs hindered gas molecules from forming while it was hot, and where there is Si they also hinder any O from bonding to C or H. The density is an input. So fast a quench leaves far more dangling bonds than a real film has, and the composition may really crystallise or unmix. VASP then calculated the cells in r²SCAN+rVV10 at one k-point, without spin. A cell counts as relaxed if no force is over 0.15 eV/Å. A learned potential proposes how the ions follow a strain or a field, and directions in which it slides are pinned. That can leave one cell's modulus a fifth too high. The moduli are Voigt's averages, an upper bound. Neighbours are counted within 0.4 Å of the sum of their covalent radii but not across four-membered rings, and their means are over the atoms other than hydrogen. The mean bond length averages each kind of bond's median, and leaves out bonds to hydrogen. The formation energy is from the elements' crystals and molecules, whose runs had their own cutoff and k-meshes, with no correction. The electrons' responses are plain r²SCAN's. The spectrum is of independent electrons on a finer mesh, with the empty bands raised by HSE06's shift. The index is at 633 nm, from ε∞ in a finite field, with that spectrum's dispersion. A defect's absorption can pull a cell's index below √ε∞.", "check_against_measurements": {"summary": "Against measurements on deposited films, at their measured densities, this method's mean error, and its root-mean-square error in a change, were: Young's modulus 15% high and 31% (9 cases, and 4 with no value); index 31% high and 76% (10 cases, and 7 with no value); dielectric constant κ 4% low and 23% (13 cases, and 1 with no value). Over amorphous materials of all sorts, they were 1% high and 2% for 50 bond lengths, and 1% high and 13% for 53 coordination numbers. The index did no better than predicting no change. No formation energy or thermal conductivity was compared.", "properties": {"Young's modulus": {"bar": "missed, with an error in a change of 31%, against a bar of 22% and 143% for predicting no change", "least_change_taken_as_resolved": "37%"}, "dielectric constant κ": {"bar": "missed, with an error in a change of 23%, against a bar of 15% and 40% for predicting no change", "least_change_taken_as_resolved": "27%"}, "mean bond length": {"bar": "missed, with an error in a change of 2.7% among films, against a bar of 2% and 22% for predicting no change", "least_change_taken_as_resolved": "4%"}, "mean coordination number": {"bar": "missed, with an error in a change of 13% (15% among films), against a bar of 10% and 69% for predicting no change", "least_change_taken_as_resolved": "17%"}}, "failed": {"refractive index": "an error in a change of 76%, against a bar of 3.5% and 18% for predicting no change"}}, "atoms_in_the_cell": {"C": 20, "N": 28, "Si": 52}, "density_g_per_cm3": 2.58, "youngs_modulus_gpa": 215.628, "mean_coordination": 3.6, "mean_bond_length_angstrom": 1.915, "formation_energy_ev_per_atom": -0.325, "pressure_gpa": -8.961, "static_dielectric_constant": 10.44, "refractive_index": 2.769, "bulk_modulus_gpa": 115.639, "shear_modulus_gpa": 90.659, "electronic_dielectric_constant": 6.607, "hse06_gap_between_levels_at_gamma_ev": 1.158, "failures": [], "structure_from_the_learned_potential": {"cubic_cell_side_angstrom": 11.044, "positions_angstrom": {"C": [[5.49, 10.396, 2.013], [2.064, 7.543, 6.988], [3.555, 10.675, 7.42], [10.207, 11.005, 3.261], [8.696, 6.036, 2.165], [6.379, 1.859, 10.974], [3.738, 9.971, 10.553], [7.255, 0.459, 4.296], [1.663, 0.708, 9.624], [3.753, 5.04, 7.428], [7.2, 7.414, 8.817], [3.923, 7.078, 9.363], [5.435, 4.11, 1.786], [7.61, 6.12, 2.975], [1.441, 5.428, 9.602], [9.442, 2.029, 4.97], [10.621, 1.474, 0.499], [2.291, 3.73, 4.651], [3.278, 7.998, 1.429], [4.274, 4.056, 10.403]], "N": [[0.383, 5.721, 3.621], [5.171, 7.65, 6.591], [2.387, 2.398, 6.987], [7.543, 4.734, 10.838], [9.565, 6.9, 10.6], [1.099, 8.816, 3.813], [1.079, 8.603, 10.057], [9.928, 9.789, 0.241], [4.454, 1.394, 8.949], [3.559, 7.694, 4.367], [0.672, 4.935, 6.859], [6.055, 8.46, 10.977], [10.219, 9.096, 5.893], [6.326, 3.625, 8.544], [8.316, 2.434, 2.203], [4.81, 10.099, 4.875], [2.067, 4.156, 1.468], [1.456, 10.416, 1.362], [0.269, 7.738, 1.566], [9.009, 4.882, 8.612], [6.456, 8.479, 4.093], [9.451, 8.004, 3.709], [8.017, 7.184, 5.985], [10.159, 10.318, 8.564], [10.252, 7.128, 7.921], [10.232, 4.295, 0.558], [10.652, 2.59, 8.622], [3.58, 1.579, 0.973]], "Si": [[2.831, 8.253, 10.47], [2.583, 0.234, 0.211], [0.817, 10.07, 9.007], [8.979, 5.494, 0.461], [4.783, 9.217, 0.897], [7.848, 7.497, 4.252], [9.768, 7.414, 6.261], [8.985, 6.609, 8.985], [6.17, 1.673, 5.378], [10.186, 3.869, 7.702], [10.763, 5.453, 5.271], [8.996, 10.464, 9.918], [4.992, 8.403, 5.05], [10.347, 6.857, 2.746], [10.808, 10.921, 1.377], [6.609, 2.635, 1.694], [6.112, 10.184, 3.676], [2.277, 1.961, 5.206], [5.219, 0.951, 1.338], [5.692, 7.037, 10.073], [10.459, 9.334, 4.162], [8.715, 1.222, 3.468], [10.045, 10.55, 6.817], [4.172, 0.336, 5.768], [3.771, 6.948, 7.444], [0.463, 2.093, 9.983], [1.931, 4.844, 3.172], [6.681, 6.905, 7.113], [2.134, 8.353, 5.131], [10.693, 8.189, 0.024], [0.927, 4.252, 10.993], [8.261, 0.838, 5.966], [9.494, 2.751, 0.938], [9.099, 3.744, 5.569], [6.886, 9.217, 9.59], [3.616, 3.393, 1.006], [8.115, 1.643, 10.256], [2.101, 9.515, 7.11], [5.682, 4.669, 7.25], [2.354, 4.105, 6.484], [11.016, 0.991, 4.95], [5.797, 5.0, 0.156], [3.263, 5.253, 9.334], [6.596, 3.981, 5.181], [2.877, 1.234, 8.207], [5.299, 2.679, 9.654], [5.836, 5.309, 3.145], [3.637, 6.651, 2.936], [0.836, 6.36, 8.042], [4.698, 10.639, 9.004], [7.854, 3.833, 9.355], [1.641, 8.793, 2.085]]}}, "structure_relaxed_by_dft": {"cubic_cell_side_angstrom": 11.044, "positions_angstrom": {"C": [[5.482, 10.403, 2.007], [2.053, 7.521, 6.996], [3.561, 10.667, 7.421], [10.208, 11.02, 3.238], [8.692, 6.034, 2.192], [6.377, 1.792, 10.955], [3.742, 9.966, 10.539], [7.234, 0.479, 4.272], [1.661, 0.657, 9.606], [3.758, 5.018, 7.45], [7.202, 7.398, 8.825], [3.936, 7.065, 9.371], [5.436, 4.091, 1.792], [7.599, 6.125, 3.013], [1.466, 5.404, 9.641], [9.432, 2.037, 4.963], [10.563, 1.502, 0.419], [2.281, 3.723, 4.678], [3.271, 8.005, 1.423], [4.297, 4.045, 10.406]], "N": [[0.397, 5.753, 3.658], [5.157, 7.641, 6.59], [2.378, 2.379, 6.994], [7.57, 4.713, 10.874], [9.569, 6.912, 10.604], [1.095, 8.846, 3.806], [1.092, 8.571, 10.051], [9.943, 9.799, 0.21], [4.451, 1.39, 8.961], [3.546, 7.702, 4.371], [0.631, 4.922, 6.89], [6.064, 8.457, 10.986], [10.237, 9.091, 5.89], [6.354, 3.625, 8.556], [8.377, 2.462, 2.155], [4.795, 10.097, 4.877], [2.068, 4.186, 1.458], [1.45, 10.436, 1.345], [0.276, 7.737, 1.568], [9.035, 4.877, 8.644], [6.442, 8.487, 4.086], [9.436, 8.031, 3.713], [8.006, 7.217, 5.996], [10.184, 10.328, 8.548], [10.242, 7.139, 7.93], [10.306, 4.391, 0.626], [10.635, 2.607, 8.587], [3.592, 1.583, 0.962]], "Si": [[2.862, 8.246, 10.482], [2.599, 0.23, 0.207], [0.84, 10.003, 8.986], [8.96, 5.552, 0.492], [4.781, 9.214, 0.902], [7.835, 7.517, 4.253], [9.755, 7.425, 6.264], [8.974, 6.619, 8.99], [6.133, 1.683, 5.359], [10.162, 3.897, 7.656], [10.733, 5.455, 5.273], [8.991, 10.396, 9.886], [4.984, 8.408, 5.055], [10.342, 6.875, 2.766], [10.799, 10.934, 1.362], [6.644, 2.638, 1.671], [6.087, 10.193, 3.669], [2.254, 1.922, 5.218], [5.255, 0.944, 1.299], [5.716, 7.027, 10.081], [10.459, 9.352, 4.147], [8.714, 1.214, 3.47], [10.079, 10.571, 6.774], [4.129, 0.347, 5.735], [3.767, 6.93, 7.451], [0.24, 1.755, 9.795], [1.961, 4.878, 3.259], [6.668, 6.899, 7.12], [2.107, 8.332, 5.131], [10.702, 8.189, 0.03], [0.963, 4.669, 0.15], [8.213, 0.857, 5.968], [9.651, 2.854, 1.052], [9.062, 3.752, 5.562], [6.882, 9.194, 9.585], [3.646, 3.386, 1.001], [8.037, 1.566, 10.199], [2.128, 9.502, 7.087], [5.694, 4.675, 7.256], [2.373, 4.081, 6.499], [11.021, 1.016, 4.921], [5.809, 4.987, 0.177], [3.315, 5.237, 9.339], [6.581, 3.983, 5.183], [2.885, 1.22, 8.195], [5.31, 2.674, 9.642], [5.834, 5.308, 3.165], [3.629, 6.671, 2.94], [0.822, 6.374, 8.024], [4.697, 10.635, 8.988], [7.866, 3.841, 9.382], [1.645, 8.812, 2.091]]}}, "run_times": ["melt and quenches on learned NEPs in LAMMPS, and an anneal on PET-MAD-S 1.6, 6 runs (100 atoms): 2,226 to 4,268 s each on 4 vCPUs (AMD EPYC, Intel Xeon).", "r²SCAN+rVV10 relaxation in VASP, 6 runs (100 atoms): 383 to 1,386 s each on 16 vCPUs (AMD EPYC, Intel Xeon).", "r²SCAN response to a field in VASP, 3 runs (100 atoms): 1,623 to 2,939 s each on 16 vCPUs (AMD EPYC).", "r²SCAN response to a field in VASP (again, by damped steps, as the Born charges had missed their sum rule) (100 atoms): 4,734 s on 16 vCPUs (AMD EPYC).", "r²SCAN+rVV10 force constants in VASP, 3 runs (100 atoms): 532 to 638 s each on 16 vCPUs (AMD EPYC, Intel Xeon).", "r²SCAN+rVV10 elastic constants in VASP, 6 runs (100 atoms): 589 to 1,029 s each on 16 vCPUs (AMD EPYC, Intel Xeon).", "HSE06 levels in VASP, 4 runs (100 atoms): 75 to 672 s each on 16 vCPUs (AMD EPYC).", "r²SCAN optical spectrum in VASP, 4 runs (100 atoms): 395 to 504 s each on 16 vCPUs (AMD EPYC, Intel Xeon).", "r²SCAN response to a field in VASP, with no result: 55 s on 16 vCPUs (Intel Xeon)."]}